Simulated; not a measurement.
{"formula": "Lu(NH3)Br3", "space_group": "P-1", "property": "electric field gradients and quadrupole couplings", "method": {"name": "r²SCAN+rVV10", "program": "dft", "known_error": "In our tests on 74 crystals, 83 quadrupole couplings of various elements lay typically 10% from the measured ones, and within 25% four times in five, though small ones can be far off."}, "notes": ["The gradients are for atoms at rest. Vzz is the tensor's principal value of largest size. A coupling is the size of eQVzz/h, for the isotope's tabulated quadrupole moment Q (Stone, IAEA, INDC(NDS)-0833, 2021). A site's number counts its element's sites in the structure's order.", "Spin–orbit coupling is left out, which can move the gradients at and beside Lu. In our tests it moved some heavy elements' by next to nothing, and Bi's in Bi₂Se₃ by over half.", "Our tests had no ²H, and no ¹⁴N in a molecule. Where water or a CH₃, NH₃ or NH₄ group turns, a measured coupling is an average, and can be far smaller.", "The remaining notes are on the crystal's structure and ground state.", "The gap in r²SCAN+rVV10 is typically 20 to 30% too narrow, by our tests."], "values": {"sites": {"Lu1": {"Vzz_1e21_V_per_m2": -8.55, "asymmetry": 0.67, "isotope": "175Lu", "quadrupole_coupling_size_MHz": 721, "highest_NQR_line_MHz": 147}, "Lu2": {"Vzz_1e21_V_per_m2": -8.36, "asymmetry": 0.75, "isotope": "175Lu", "quadrupole_coupling_size_MHz": 706, "highest_NQR_line_MHz": 142}, "N1": {"Vzz_1e21_V_per_m2": -5.6, "asymmetry": 0.1, "isotope": "14N", "quadrupole_coupling_size_MHz": 2.77, "highest_NQR_line_MHz": 2.14}, "N2": {"Vzz_1e21_V_per_m2": -5.63, "asymmetry": 0.09, "isotope": "14N", "quadrupole_coupling_size_MHz": 2.78, "highest_NQR_line_MHz": 2.15}, "H1": {"Vzz_1e21_V_per_m2": 3.48, "asymmetry": 0.07, "isotope": "2H", "quadrupole_coupling_size_MHz": 0.24, "highest_NQR_line_MHz": 0.185}, "H2": {"Vzz_1e21_V_per_m2": 3.28, "asymmetry": 0.07, "isotope": "2H", "quadrupole_coupling_size_MHz": 0.227, "highest_NQR_line_MHz": 0.174}, "H3": {"Vzz_1e21_V_per_m2": 3.26, "asymmetry": 0.08, "isotope": "2H", "quadrupole_coupling_size_MHz": 0.225, "highest_NQR_line_MHz": 0.173}, "H4": {"Vzz_1e21_V_per_m2": 3.27, "asymmetry": 0.07, "isotope": "2H", "quadrupole_coupling_size_MHz": 0.226, "highest_NQR_line_MHz": 0.173}, "H5": {"Vzz_1e21_V_per_m2": 3.28, "asymmetry": 0.08, "isotope": "2H", "quadrupole_coupling_size_MHz": 0.226, "highest_NQR_line_MHz": 0.174}, "H6": {"Vzz_1e21_V_per_m2": 3.49, "asymmetry": 0.07, "isotope": "2H", "quadrupole_coupling_size_MHz": 0.241, "highest_NQR_line_MHz": 0.185}, "Br1": {"Vzz_1e21_V_per_m2": -11.0, "asymmetry": 0.31, "Vzz_axis": "at 88° to its shortest bond (to Lu)", "isotope": "79Br", "quadrupole_coupling_size_MHz": 82.2, "highest_NQR_line_MHz": 41.7}, "Br2": {"Vzz_1e21_V_per_m2": -12.6, "asymmetry": 0.16, "Vzz_axis": "at 88° to its shortest bond (to Lu)", "isotope": "79Br", "quadrupole_coupling_size_MHz": 94.0, "highest_NQR_line_MHz": 47.2}, "Br3": {"Vzz_1e21_V_per_m2": 7.87, "asymmetry": 0.11, "Vzz_axis": "towards a neighbouring Lu", "isotope": "79Br", "quadrupole_coupling_size_MHz": 58.7, "highest_NQR_line_MHz": 29.4}, "Br4": {"Vzz_1e21_V_per_m2": 8.12, "asymmetry": 0.13, "Vzz_axis": "towards a neighbouring Lu", "isotope": "79Br", "quadrupole_coupling_size_MHz": 60.6, "highest_NQR_line_MHz": 30.4}, "Br5": {"Vzz_1e21_V_per_m2": -12.3, "asymmetry": 0.18, "Vzz_axis": "at 89° to its shortest bond (to Lu)", "isotope": "79Br", "quadrupole_coupling_size_MHz": 91.9, "highest_NQR_line_MHz": 46.2}, "Br6": {"Vzz_1e21_V_per_m2": -10.7, "asymmetry": 0.33, "Vzz_axis": "at 89° to its shortest bond (to Lu)", "isotope": "79Br", "quadrupole_coupling_size_MHz": 79.7, "highest_NQR_line_MHz": 40.6}}}, "structure": {"cell": {"a": 7.46, "b": 9.655, "c": 9.679, "alpha": 73.04, "beta": 78.03, "gamma": 77.95}, "sites": [["Lu", "2i", 0.0775, 0.1981, 0.4436], ["Lu", "2i", 0.4024, 0.3065, 0.0508], ["N", "2i", 0.2749, 0.2896, 0.5424], ["N", "2i", 0.3029, 0.7982, 0.0457], ["H", "2i", 0.196, 0.7734, 0.0112], ["H", "2i", 0.252, 0.2639, 0.6544], ["H", "2i", 0.2619, 0.4017, 0.5087], ["H", "2i", 0.2775, 0.7648, 0.1576], ["H", "2i", 0.2849, 0.9104, 0.0195], ["H", "2i", 0.4121, 0.2522, 0.5142], ["Br", "2i", 0.0854, 0.434, 0.2039], ["Br", "2i", 0.0976, 0.9554, 0.6774], ["Br", "2i", 0.2365, 0.673, 0.4304], ["Br", "2i", 0.2192, 0.1824, 0.9245], ["Br", "2i", 0.4078, 0.074, 0.2951], ["Br", "2i", 0.4069, 0.5537, 0.823]], "relaxed_in": "r²SCAN+rVV10", "starting_structure": "a guess, made by putting other elements into another crystal's structure, and relaxing or resizing it with learned potentials"}, "ground_state": {"method": "r²SCAN+rVV10", "program": "dft", "energy_above_hull_meV_per_atom": 0, "magnetic_order": "none"}, "notes_on_the_results": {"notes": ["By Löwdin's projections, Br1's p orbital along the axis of Vzz holds 1.85 electrons, and the two across it 1.77 each on average; Br2's p orbital along the axis of Vzz holds 1.86 electrons, and the two across it 1.77 each on average; Br5's p orbital along the axis of Vzz holds 1.87 electrons, and the two across it 1.77 each on average. These counts move charge from anions to cations, so they compare only between sites with like neighbours, and to about 0.03 electron. In our tests an imbalance of under 0.2 electron followed the gradient poorly."]}, "run_times": {"this_property": ["r²SCAN+rVV10 single point with electric field gradients (32 atoms, 64 k-points): 27 s on 16 vCPUs (Intel Xeon).", "r²SCAN+rVV10 single point (32 atoms, 64 k-points): 24 s on 16 vCPUs (AMD EPYC).", "Together these used 14 vCPU-minutes."]}}